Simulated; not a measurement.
{"material": "AuCu on Ge(110)", "family": "metallic compounds on silicon and germanium", "design": {"semiconductor": "Ge", "face": "(110)", "contact": "AuCu"}, "name": "AuCu on Ge(110)", "semiconductor": "Ge", "semiconductor_face": "(110)", "contact": "AuCu", "contact_structure": "relaxed from COD 9004223", "contact_space_group": "P4/mmm", "spin": "none, so any magnetic order is left out", "terminating_element": null, "segregated_element": null, "method": "Periodic cells of alternating semiconductor and contact, each with two interfaces and its own orientation of the contact, which takes the strain. The learned potential PET-MAD chose each cell's endings and arrangement. Our DFT code then relaxed all but the semiconductor's middle in r²SCAN (PAW, 480 eV). A barrier joins r²SCAN's Fermi level to the bulk's HSE06 band edges through the electrostatic potential in that middle, with spin–orbit coupling in the valence edge. It and the interface energy are means of the cell's two interfaces. The interface energy is against the bulk semiconductor and the strained contact, whose strain energy is the learned potential's, at the chemical potentials given, and against the pure element for any added atoms. A relaxation has settled once its forces are under 0.12 eV/Å and the next step promises under 0.03 eV, or once they are under 0.35 eV/Å and two steps have gained under 0.03 eV.", "check_against_measurements": {"summary": "This method failed its comparison with measurements on such contacts. Against published barriers of 12 compound contacts on Si and Ge, half of them sputtered nitrides and most with one reading, it was 0.30 eV off (root mean square). The difference between two contacts was 0.36 eV off, which is worse than the 0.26 eV of predicting none, and had the right sign in only 7 of 18 pairs that differ by 0.2 eV or more. Three of the nitrides, including the worst miss, had an amorphous layer at the interface, which the calculation lacks, but it fails without them too. SiGe and interface energies are unchecked. So these values are this method's, and aren't known to be a real contact's.", "properties": {}}, "known_limit": "In the comparison with measurements, six of the seven contacts on Ge whose electron barriers were calculated under 0.35 eV measure 0.49 to 0.60 eV. So a low calculated electron barrier on Ge, or a high one for holes, is probably not a real contact's.", "notes": ["every interface is clean and at 0 K; the search lets the outer 3 to 4 Å of each crystal mix, which for a reactive metal can take up most or all of the contact, as that may be only 11 Å thick", "the search is short and can miss the lowest arrangement, and the barriers have no image lowering or band bending", "the k-mesh is shifted to leave out the zone's centre, so states at a band's very edge aren't sampled; a negative barrier means that the Fermi level lies in the band, and its size is rough", "VASP supplied the band edges' small steps from the k-mesh to the true extrema, and the spin–orbit shift"], "electron_barrier_eV": 0.56, "hole_barrier_eV": 0.09, "hse06_band_gap_eV": 0.65, "interface_energy_J_per_m2": 0.74, "values_are": "means over the cells", "cells_without_a_result": 0, "barrier_standard_error_eV": 0.08, "barrier_standard_error_is": "from the 0.14 eV by which such a contact's cells usually scatter", "chemical_potentials_against_the_elements_eV": {"Ge": 0.0, "Au": -0.06, "Cu": -0.06}, "cells": [{"contact_face": "(001)", "contact_strains_percent": [-0.7, -1.7], "area_angstrom2": 113.9, "formula": "Au70Cu56Ge130", "electron_barrier_eV": 0.55, "hole_barrier_eV": 0.11, "interface_energy_J_per_m2": 0.74, "k_mesh": [6, 2, 1], "largest_force_eV_per_angstrom": 0.033, "relaxation_settled": true, "thickest_mixed_layer_angstrom": 0.0, "contact_atoms": 126, "contact_atoms_over_3.6_angstrom_from_the_semiconductors": 98, "structure_from_the_learned_potential": {"lattice_angstrom": [[0.0, 5.676, 0.0], [-20.067, 0.0, 0.0], [-10.064, -0.009, 43.123]], "species": ["Cu", "Cu", "Cu", "Cu", "Cu", "Cu", "Cu", "Cu", "Cu", "Cu", "Cu", "Cu", "Cu", "Cu", "Au", "Au", "Au", "Au", "Au", "Au", "Au", "Au", "Au", "Au", "Au", "Au", "Au", "Au", "Ge", "Ge", "Ge", "Ge", "Ge", "Ge", "Ge", "Ge", "Ge", "Ge", "Ge", "Ge", "Ge", "Ge", "Ge", "Ge", "Ge", "Ge", "Ge", "Ge", "Ge", "Ge", "Ge", "Ge", "Ge", "Ge", "Ge", "Ge", "Ge", "Ge", "Ge", "Ge", "Ge", "Ge", "Ge", "Ge", "Ge", "Ge", "Ge", "Ge", "Ge", "Ge", "Ge", "Ge", "Ge", "Ge", "Ge", "Ge", "Ge", "Ge", "Ge", "Ge", "Ge", "Ge", "Ge", "Ge", "Ge", "Ge", "Ge", "Ge", "Ge", "Ge", "Ge", "Ge", "Ge", "Ge", "Ge", "Ge", "Ge", "Ge", "Ge", "Ge", "Ge", "Ge", "Ge", "Ge", "Ge", "Ge", "Ge", "Ge", "Ge", "Ge", "Ge", "Ge", "Ge", "Ge", "Ge", "Ge", "Ge", "Ge", "Ge", "Ge", "Ge", "Ge", "Ge", "Ge", "Ge", "Ge", "Ge", "Ge", "Ge", "Ge", "Ge", "Ge", "Ge", "Ge", "Ge", "Ge", "Ge", "Ge", "Ge", "Ge", "Ge", "Ge", "Ge", "Ge", "Ge", "Ge", "Ge", "Ge", "Ge", "Ge", "Ge", "Ge", "Ge", "Ge", "Ge", "Ge", "Ge", "Ge", "Au", "Au", "Au", "Au", "Au", "Au", "Au", "Au", "Au", "Au", "Au", "Au", "Au", "Au", "Cu", "Cu", "Cu", "Cu", "Cu", "Cu", "Cu", "Cu", "Cu", "Cu", "Cu", "Cu", "Cu", "Cu", "Au", "Au", "Au", "Au", "Au", "Au", "Au", "Au", "Au", "Au", "Au", "Au", "Au", "Au", "Cu", "Cu", "Cu", "Cu", "Cu", "Cu", "Cu", "Cu", "Cu", "Cu", "Cu", "Cu", "Cu", "Cu", "Au", "Au", "Au", "Au", "Au", "Au", "Au", "Au", "Au", "Au", "Au", "Au", "Au", "Au", "Cu", "Cu", "Cu", "Cu", "Cu", "Cu", "Cu", "Cu", "Cu", "Cu", "Cu", "Cu", "Cu", "Cu", "Au", "Au", "Au", "Au", "Au", "Au", "Au", "Au", "Au", "Au", "Au", "Au", "Au", "Au"], "cartesian_positions_angstrom": [[-12.886, 0.724, -16.195], [-4.292, 0.732, -16.196], [-1.418, 0.724, -16.198], [-15.759, 0.734, -16.198], [-7.154, 0.721, -16.195], [-18.626, 0.723, -16.2], [-10.026, 3.619, -16.156], [-10.025, 0.715, -16.185], [-12.886, 3.565, -16.162], [-1.419, 3.591, -16.17], [-15.761, 3.532, -16.17], [-18.624, 3.591, -16.171], [-4.293, 3.534, -16.169], [-7.154, 3.566, -16.164], [-14.307, 2.064, -14.416], [-2.877, 5.009, -14.389], [-8.611, 2.156, -14.389], [-5.741, 2.064, -14.411], [-2.825, 2.1, -14.402], [0.01, 5.075, -14.406], [-17.222, 2.101, -14.398], [-11.434, 2.155, -14.386], [-8.555, 5.063, -14.389], [-11.491, 5.063, -14.385], [-17.168, 5.01, -14.392], [-14.346, 4.968, -14.392], [0.011, 2.174, -14.397], [-5.698, 4.969, -14.388], [-4.011, 4.334, -12.102], [-10.032, 2.755, -12.103], [-16.052, 4.332, -12.102], [-2.022, 2.82, -12.076], [-18.041, 2.817, -12.072], [-8.05, 4.252, -12.053], [-14.049, 2.877, -12.055], [-6.013, 2.876, -12.05], [0.002, 4.221, -12.054], [-12.016, 4.256, -12.055], [-2.007, 1.413, -10.052], [-14.046, 1.42, -10.06], [-10.033, 1.403, -10.046], [-16.052, 5.693, -10.048], [-4.01, 5.694, -10.048], [0.001, 0.003, -10.061], [-6.018, 1.417, -10.059], [-18.054, 1.411, -10.052], [-12.035, 5.684, -10.046], [-8.031, 5.682, -10.046], [-14.044, 2.828, -8.037], [-2.003, 2.835, -8.04], [-10.033, 2.836, -8.041], [-6.019, 2.829, -8.038], [0.004, 4.266, -8.04], [-4.014, 4.263, -8.042], [-8.022, 4.262, -8.035], [-12.043, 4.264, -8.036], [-16.047, 4.263, -8.042], [-18.057, 2.834, -8.04], [-14.047, 1.419, -6.02], [-10.033, 1.419, -6.02], [-6.02, 1.419, -6.02], [-2.007, 1.419, -6.02], [-18.06, 1.419, -6.02], [-12.04, 0.0, -6.02], [-8.027, 0.0, -6.02], [-4.013, 0.0, -6.02], [0.0, 0.0, -6.02], [-16.053, 0.0, -6.02], [-12.04, 4.257, -4.013], [-8.027, 4.257, -4.013], [-4.013, 4.257, -4.013], [0.0, 4.257, -4.013], [-16.053, 4.257, -4.013], [-10.033, 2.838, -4.013], [-6.02, 2.838, -4.013], [-2.007, 2.838, -4.013], [-18.06, 2.838, -4.013], [-14.047, 2.838, -4.013], [-10.033, 1.419, -2.007], [-6.02, 1.419, -2.007], [-2.007, 1.419, -2.007], [-18.06, 1.419, -2.007], [-14.047, 1.419, -2.007], [-8.027, 0.0, -2.007], [-4.013, 0.0, -2.007], [0.0, 0.0, -2.007], [-16.053, 0.0, -2.007], [-12.04, 0.0, -2.007], [-8.027, 4.257, 0.0], [-4.013, 4.257, 0.0], [0.0, 4.257, 0.0], [-16.053, 4.257, 0.0], [-12.04, 4.257, 0.0], [-6.02, 2.838, 0.0], [-2.007, 2.838, 0.0], [-18.06, 2.838, 0.0], [-14.047, 2.838, 0.0], [-10.033, 2.838, 0.0], [-6.02, 1.419, 2.007], [-2.007, 1.419, 2.007], [-18.06, 1.419, 2.007], [-14.047, 1.419, 2.007], [-10.033, 1.419, 2.007], [-4.013, 0.0, 2.007], [0.0, 0.0, 2.007], [-16.053, 0.0, 2.007], [-12.04, 0.0, 2.007], [-8.027, 0.0, 2.007], [-4.013, 4.257, 4.013], [0.0, 4.257, 4.013], [-16.053, 4.257, 4.013], [-12.04, 4.257, 4.013], [-8.027, 4.257, 4.013], [-2.007, 2.838, 4.013], [-18.06, 2.838, 4.013], [-14.047, 2.838, 4.013], [-10.033, 2.838, 4.013], [-6.02, 2.838, 4.013], [-2.007, 1.419, 6.02], [-18.06, 1.419, 6.02], [-14.047, 1.419, 6.02], [-10.033, 1.419, 6.02], [-6.02, 1.419, 6.02], [0.0, 0.0, 6.02], [-16.053, 0.0, 6.02], [-12.04, 0.0, 6.02], [-8.027, 0.0, 6.02], [-4.013, 0.0, 6.02], [-16.055, 4.265, 8.036], [-4.016, 4.264, 8.035], [-12.038, 4.262, 8.039], [-8.032, 4.262, 8.039], [-0.003, 4.258, 8.041], [-2.013, 2.832, 8.036], [-14.049, 2.834, 8.041], [-6.022, 2.834, 8.041], [-10.036, 2.827, 8.041], [-18.058, 2.833, 8.036], [-16.057, 5.68, 10.052], [-8.028, 5.685, 10.048], [-14.049, 1.401, 10.046], [-4.019, 5.678, 10.051], [-0.005, 5.689, 10.044], [-6.025, 1.401, 10.047], [-2.006, 1.41, 10.049], [-12.047, 5.684, 10.048], [-18.071, 1.411, 10.049], [-10.038, 1.416, 10.066], [-4.023, 4.226, 12.048], [-16.051, 4.224, 12.045], [-10.035, 2.881, 12.056], [-1.991, 2.847, 12.052], [-18.084, 2.845, 12.055], [-8.007, 4.278, 12.07], [-12.063, 4.281, 12.074], [-14.051, 2.767, 12.094], [-6.02, 2.764, 12.099], [-0.004, 4.341, 12.105], [-15.763, 2.156, 14.386], [-1.43, 4.969, 14.374], [-7.216, 5.024, 14.384], [-4.34, 2.155, 14.387], [-18.67, 4.969, 14.377], [-10.052, 4.947, 14.405], [-12.887, 5.022, 14.384], [-7.165, 2.115, 14.388], [-15.798, 5.06, 14.397], [-12.936, 2.112, 14.386], [-4.303, 5.059, 14.396], [-1.483, 2.062, 14.396], [-18.618, 2.062, 14.396], [-10.049, 2.046, 14.415], [-17.215, 3.566, 16.159], [-14.35, 3.594, 16.164], [-2.885, 3.566, 16.158], [-5.754, 3.597, 16.164], [-8.612, 3.532, 16.17], [-0.019, 3.515, 16.156], [-11.49, 3.53, 16.169], [-14.349, 0.709, 16.189], [-5.754, 0.706, 16.189], [-17.214, 0.713, 16.191], [-2.886, 0.714, 16.19], [-0.02, 0.722, 16.184], [-8.612, 0.719, 16.199], [-11.491, 0.721, 16.198], [-10.051, 4.964, 17.978], [-7.187, 4.972, 17.975], [-4.312, 4.977, 17.968], [-1.446, 4.966, 17.97], [-18.656, 4.966, 17.967], [-15.788, 4.976, 17.968], [-12.915, 4.972, 17.972], [-10.05, 2.135, 17.97], [-7.176, 2.143, 17.973], [-4.318, 2.148, 17.971], [-1.455, 2.137, 17.961], [-18.647, 2.137, 17.96], [-15.783, 2.148, 17.975], [-12.926, 2.143, 17.972], [-8.618, 3.553, 19.771], [-5.748, 3.56, 19.77], [-2.882, 3.557, 19.768], [-0.018, 3.551, 19.765], [-17.223, 3.558, 19.768], [-14.355, 3.561, 19.771], [-11.488, 3.553, 19.77], [-8.619, 0.72, 19.766], [-5.748, 0.719, 19.764], [-2.882, 0.719, 19.763], [-0.019, 0.72, 19.759], [-17.223, 0.718, 19.762], [-14.356, 0.717, 19.765], [-11.488, 0.719, 19.764], [-10.052, 4.977, 21.561], [-7.182, 4.977, 21.559], [-4.314, 4.977, 21.563], [-1.45, 4.978, 21.561], [-18.654, 4.978, 21.56], [-15.789, 4.977, 21.564], [-12.921, 4.977, 21.56], [-10.053, 2.136, 21.562], [-7.183, 2.136, 21.559], [-4.315, 2.137, 21.561], [-1.45, 2.137, 21.56], [-18.654, 2.137, 21.559], [-15.788, 2.137, 21.561], [-12.92, 2.136, 21.559], [-8.616, 3.56, 23.348], [-5.751, 3.551, 23.352], [-2.883, 3.554, 23.353], [-0.018, 3.559, 23.354], [-17.226, 3.553, 23.353], [-14.351, 3.55, 23.352], [-11.492, 3.56, 23.351], [-8.616, 0.718, 23.354], [-5.751, 0.722, 23.358], [-2.883, 0.722, 23.358], [-0.018, 0.723, 23.361], [-17.226, 0.724, 23.358], [-14.351, 0.722, 23.358], [-11.492, 0.718, 23.356], [-10.052, 4.978, 25.146], [-7.181, 4.97, 25.146], [-4.321, 4.966, 25.143], [-1.456, 4.977, 25.151], [-18.649, 4.977, 25.154], [-15.784, 4.965, 25.136], [-12.924, 4.969, 25.154], [-10.052, 2.149, 25.137], [-7.19, 2.141, 25.152], [-4.312, 2.137, 25.158], [-1.446, 2.149, 25.155], [-18.658, 2.148, 25.163], [-15.792, 2.136, 25.155], [-12.916, 2.14, 25.156]]}, "structure_relaxed_in_r2scan": {"lattice_angstrom": [[0.0, 5.676, 0.0], [-20.067, 0.0, 0.0], [-10.067, -0.008, 43.009]], "species": ["Cu", "Cu", "Cu", "Cu", "Cu", "Cu", "Cu", "Cu", "Cu", "Cu", "Cu", "Cu", "Cu", "Cu", "Au", "Au", "Au", "Au", "Au", "Au", "Au", "Au", "Au", "Au", "Au", "Au", "Au", "Au", "Ge", "Ge", "Ge", "Ge", "Ge", "Ge", "Ge", "Ge", "Ge", "Ge", "Ge", "Ge", "Ge", "Ge", "Ge", "Ge", "Ge", "Ge", "Ge", "Ge", "Ge", "Ge", "Ge", "Ge", "Ge", "Ge", "Ge", "Ge", "Ge", "Ge", "Ge", "Ge", "Ge", "Ge", "Ge", "Ge", "Ge", "Ge", "Ge", "Ge", "Ge", "Ge", "Ge", "Ge", "Ge", "Ge", "Ge", "Ge", "Ge", "Ge", "Ge", "Ge", "Ge", "Ge", "Ge", "Ge", "Ge", "Ge", "Ge", "Ge", "Ge", "Ge", "Ge", "Ge", "Ge", "Ge", "Ge", "Ge", "Ge", "Ge", "Ge", "Ge", "Ge", "Ge", "Ge", "Ge", "Ge", "Ge", "Ge", "Ge", "Ge", "Ge", "Ge", "Ge", "Ge", "Ge", "Ge", "Ge", "Ge", "Ge", "Ge", "Ge", "Ge", "Ge", "Ge", "Ge", "Ge", "Ge", "Ge", "Ge", "Ge", "Ge", "Ge", "Ge", "Ge", "Ge", "Ge", "Ge", "Ge", "Ge", "Ge", "Ge", "Ge", "Ge", "Ge", "Ge", "Ge", "Ge", "Ge", "Ge", "Ge", "Ge", "Ge", "Ge", "Ge", "Ge", "Ge", "Ge", "Ge", "Ge", "Au", "Au", "Au", "Au", "Au", "Au", "Au", "Au", "Au", "Au", "Au", "Au", "Au", "Au", "Cu", "Cu", "Cu", "Cu", "Cu", "Cu", "Cu", "Cu", "Cu", "Cu", "Cu", "Cu", "Cu", "Cu", "Au", "Au", "Au", "Au", "Au", "Au", "Au", "Au", "Au", "Au", "Au", "Au", "Au", "Au", "Cu", "Cu", "Cu", "Cu", "Cu", "Cu", "Cu", "Cu", "Cu", "Cu", "Cu", "Cu", "Cu", "Cu", "Au", "Au", "Au", "Au", "Au", "Au", "Au", "Au", "Au", "Au", "Au", "Au", "Au", "Au", "Cu", "Cu", "Cu", "Cu", "Cu", "Cu", "Cu", "Cu", "Cu", "Cu", "Cu", "Cu", "Cu", "Cu", "Au", "Au", "Au", "Au", "Au", "Au", "Au", "Au", "Au", "Au", "Au", "Au", "Au", "Au"], "cartesian_positions_angstrom": [[-12.88, 0.724, -16.137], [-4.279, 0.721, -16.129], [-1.43, 0.728, -16.139], [-15.767, 0.722, -16.13], [-7.158, 0.724, -16.136], [-18.611, 0.728, -16.139], [-10.023, 3.605, -16.092], [-10.023, 0.731, -16.118], [-12.879, 3.559, -16.1], [-1.433, 3.594, -16.108], [-15.769, 3.533, -16.102], [-18.608, 3.594, -16.108], [-4.277, 3.533, -16.101], [-7.159, 3.56, -16.099], [-14.314, 2.049, -14.367], [-2.86, 5.005, -14.319], [-8.595, 2.152, -14.324], [-5.732, 2.05, -14.364], [-2.836, 2.094, -14.334], [0.011, 5.088, -14.368], [-17.208, 2.096, -14.332], [-11.45, 2.15, -14.321], [-8.568, 5.064, -14.341], [-11.477, 5.062, -14.338], [-17.184, 5.008, -14.318], [-14.334, 4.959, -14.352], [0.012, 2.178, -14.374], [-5.71, 4.96, -14.346], [-4.014, 4.35, -12.07], [-10.037, 2.737, -12.079], [-16.061, 4.344, -12.067], [-2.04, 2.83, -12.04], [-18.036, 2.825, -12.041], [-8.062, 4.235, -12.033], [-14.064, 2.898, -12.042], [-6.007, 2.897, -12.04], [-0.003, 4.202, -12.048], [-12.011, 4.238, -12.033], [-2.01, 1.407, -10.04], [-14.048, 1.424, -10.058], [-10.035, 1.39, -10.033], [-16.054, 5.708, -10.031], [-4.014, 5.709, -10.031], [-0.001, 0.002, -10.062], [-6.022, 1.423, -10.056], [-18.058, 1.405, -10.04], [-12.039, 5.687, -10.042], [-8.031, 5.685, -10.044], [-14.044, 2.836, -8.039], [-2.002, 2.843, -8.039], [-10.034, 2.845, -8.043], [-6.024, 2.837, -8.038], [0.001, 4.262, -8.042], [-4.017, 4.253, -8.043], [-8.023, 4.257, -8.038], [-12.045, 4.258, -8.038], [-16.049, 4.254, -8.042], [-18.062, 2.843, -8.04], [-14.047, 1.419, -6.02], [-10.033, 1.419, -6.02], [-6.02, 1.419, -6.02], [-2.007, 1.419, -6.02], [-18.06, 1.419, -6.02], [-12.04, 0.0, -6.02], [-8.027, 0.0, -6.02], [-4.013, 0.0, -6.02], [0.0, 0.0, -6.02], [-16.053, 0.0, -6.02], [-12.04, 4.257, -4.013], [-8.027, 4.257, -4.013], [-4.013, 4.257, -4.013], [0.0, 4.257, -4.013], [-16.053, 4.257, -4.013], [-10.033, 2.838, -4.013], [-6.02, 2.838, -4.013], [-2.007, 2.838, -4.013], [-18.06, 2.838, -4.013], [-14.047, 2.838, -4.013], [-10.033, 1.419, -2.007], [-6.02, 1.419, -2.007], [-2.007, 1.419, -2.007], [-18.06, 1.419, -2.007], [-14.047, 1.419, -2.007], [-8.027, 0.0, -2.007], [-4.013, 0.0, -2.007], [0.0, 0.0, -2.007], [-16.053, 0.0, -2.007], [-12.04, 0.0, -2.007], [-8.027, 4.257, 0.0], [-4.013, 4.257, 0.0], [0.0, 4.257, 0.0], [-16.053, 4.257, 0.0], [-12.04, 4.257, 0.0], [-6.02, 2.838, 0.0], [-2.007, 2.838, 0.0], [-18.06, 2.838, 0.0], [-14.047, 2.838, 0.0], [-10.033, 2.838, 0.0], [-6.02, 1.419, 2.007], [-2.007, 1.419, 2.007], [-18.06, 1.419, 2.007], [-14.047, 1.419, 2.007], [-10.033, 1.419, 2.007], [-4.013, 0.0, 2.007], [0.0, 0.0, 2.007], [-16.053, 0.0, 2.007], [-12.04, 0.0, 2.007], [-8.027, 0.0, 2.007], [-4.013, 4.257, 4.013], [0.0, 4.257, 4.013], [-16.053, 4.257, 4.013], [-12.04, 4.257, 4.013], [-8.027, 4.257, 4.013], [-2.007, 2.838, 4.013], [-18.06, 2.838, 4.013], [-14.047, 2.838, 4.013], [-10.033, 2.838, 4.013], [-6.02, 2.838, 4.013], [-2.007, 1.419, 6.02], [-18.06, 1.419, 6.02], [-14.047, 1.419, 6.02], [-10.033, 1.419, 6.02], [-6.02, 1.419, 6.02], [0.0, 0.0, 6.02], [-16.053, 0.0, 6.02], [-12.04, 0.0, 6.02], [-8.027, 0.0, 6.02], [-4.013, 0.0, 6.02], [-16.056, 4.261, 8.044], [-4.012, 4.261, 8.044], [-12.036, 4.256, 8.045], [-8.033, 4.256, 8.045], [-0.002, 4.253, 8.05], [-2.013, 2.838, 8.042], [-14.05, 2.842, 8.047], [-6.019, 2.842, 8.048], [-10.034, 2.833, 8.046], [-18.056, 2.839, 8.042], [-16.055, 5.675, 10.066], [-8.025, 5.693, 10.05], [-14.048, 1.393, 10.044], [-4.013, 5.676, 10.066], [-0.001, 5.709, 10.044], [-6.02, 1.392, 10.044], [-2.005, 1.418, 10.057], [-12.042, 5.695, 10.048], [-18.064, 1.416, 10.056], [-10.034, 1.427, 10.078], [-4.029, 4.21, 12.06], [-16.038, 4.208, 12.061], [-10.033, 2.904, 12.072], [-1.973, 2.871, 12.051], [-18.092, 2.866, 12.052], [-7.993, 4.275, 12.059], [-12.069, 4.283, 12.061], [-14.041, 2.761, 12.081], [-6.021, 2.754, 12.085], [0.001, 4.371, 12.101], [-15.771, 2.163, 14.384], [-1.442, 4.966, 14.353], [-7.206, 5.027, 14.355], [-4.33, 2.161, 14.381], [-18.657, 4.969, 14.353], [-10.051, 4.941, 14.422], [-12.895, 5.024, 14.353], [-7.176, 2.117, 14.345], [-15.791, 5.071, 14.386], [-12.924, 2.114, 14.346], [-4.307, 5.069, 14.384], [-1.472, 2.056, 14.37], [-18.628, 2.059, 14.369], [-10.049, 2.034, 14.403], [-17.222, 3.568, 16.136], [-14.336, 3.593, 16.137], [-2.878, 3.566, 16.135], [-5.765, 3.594, 16.137], [-8.596, 3.527, 16.147], [-0.017, 3.517, 16.129], [-11.505, 3.526, 16.147], [-14.338, 0.72, 16.163], [-5.762, 0.719, 16.163], [-17.22, 0.717, 16.171], [-2.88, 0.717, 16.17], [-0.017, 0.714, 16.155], [-8.599, 0.719, 16.177], [-11.501, 0.719, 16.177], [-10.05, 4.961, 17.934], [-7.178, 4.975, 17.96], [-4.318, 4.98, 17.951], [-1.451, 4.965, 17.936], [-18.65, 4.965, 17.937], [-15.784, 4.981, 17.952], [-12.923, 4.975, 17.958], [-10.051, 2.132, 17.956], [-7.183, 2.143, 17.955], [-4.315, 2.151, 17.931], [-1.447, 2.134, 17.949], [-18.655, 2.135, 17.948], [-15.786, 2.152, 17.932], [-12.918, 2.142, 17.956], [-8.62, 3.563, 19.745], [-5.744, 3.548, 19.745], [-2.882, 3.556, 19.739], [-0.018, 3.566, 19.74], [-17.22, 3.554, 19.739], [-14.359, 3.549, 19.745], [-11.484, 3.564, 19.744], [-8.623, 0.709, 19.743], [-5.741, 0.735, 19.742], [-2.884, 0.723, 19.738], [-0.018, 0.702, 19.737], [-17.219, 0.724, 19.738], [-14.362, 0.734, 19.743], [-11.48, 0.708, 19.743], [-10.052, 4.976, 21.55], [-7.183, 4.978, 21.528], [-4.313, 4.977, 21.519], [-1.451, 4.978, 21.543], [-18.652, 4.978, 21.542], [-15.791, 4.976, 21.521], [-12.921, 4.978, 21.528], [-10.053, 2.139, 21.518], [-7.182, 2.137, 21.534], [-4.313, 2.139, 21.548], [-1.452, 2.138, 21.522], [-18.652, 2.138, 21.521], [-15.79, 2.139, 21.549], [-12.921, 2.137, 21.534], [-8.618, 3.55, 23.318], [-5.747, 3.565, 23.319], [-2.883, 3.56, 23.324], [-0.018, 3.547, 23.322], [-17.224, 3.558, 23.324], [-14.356, 3.565, 23.32], [-11.489, 3.551, 23.319], [-8.621, 0.732, 23.319], [-5.745, 0.706, 23.322], [-2.885, 0.717, 23.326], [-0.018, 0.739, 23.325], [-17.222, 0.718, 23.326], [-14.359, 0.706, 23.322], [-11.486, 0.731, 23.321], [-10.053, 4.983, 25.096], [-7.188, 4.972, 25.103], [-4.319, 4.963, 25.124], [-1.448, 4.98, 25.105], [-18.658, 4.98, 25.108], [-15.789, 4.963, 25.121], [-12.92, 4.971, 25.106], [-10.054, 2.154, 25.12], [-7.182, 2.14, 25.102], [-4.32, 2.134, 25.108], [-1.454, 2.15, 25.12], [-18.654, 2.15, 25.124], [-15.787, 2.134, 25.106], [-12.925, 2.14, 25.104]]}}, {"contact_face": "(001)", "contact_strains_percent": [4.3, -1.7], "area_angstrom2": 68.3, "formula": "Au40Cu32Ge78", "electron_barrier_eV": 0.52, "hole_barrier_eV": 0.13, "interface_energy_J_per_m2": 0.75, "k_mesh": [6, 2, 1], "largest_force_eV_per_angstrom": 0.034, "relaxation_settled": true, "thickest_mixed_layer_angstrom": 0.0, "contact_atoms": 72, "contact_atoms_over_3.6_angstrom_from_the_semiconductors": 56, "structure_from_the_learned_potential": {"lattice_angstrom": [[0.0, 5.676, 0.0], [-12.04, 0.0, 0.0], [4.593, 0.055, 42.393]], "species": ["Cu", "Cu", "Cu", "Cu", "Cu", "Cu", "Cu", "Cu", "Au", "Au", "Au", "Au", "Au", "Au", "Au", "Au", "Ge", "Ge", "Ge", "Ge", "Ge", "Ge", "Ge", "Ge", "Ge", "Ge", "Ge", "Ge", "Ge", "Ge", "Ge", "Ge", "Ge", "Ge", "Ge", "Ge", "Ge", "Ge", "Ge", "Ge", "Ge", "Ge", "Ge", "Ge", "Ge", "Ge", "Ge", "Ge", "Ge", "Ge", "Ge", "Ge", "Ge", "Ge", "Ge", "Ge", "Ge", "Ge", "Ge", "Ge", "Ge", "Ge", "Ge", "Ge", "Ge", "Ge", "Ge", "Ge", "Ge", "Ge", "Ge", "Ge", "Ge", "Ge", "Ge", "Ge", "Ge", "Ge", "Ge", "Ge", "Ge", "Ge", "Ge", "Ge", "Ge", "Ge", "Ge", "Ge", "Ge", "Ge", "Ge", "Ge", "Ge", "Ge", "Au", "Au", "Au", "Au", "Au", "Au", "Au", "Au", "Cu", "Cu", "Cu", "Cu", "Cu", "Cu", "Cu", "Cu", "Au", "Au", "Au", "Au", "Au", "Au", "Au", "Au", "Cu", "Cu", "Cu", "Cu", "Cu", "Cu", "Cu", "Cu", "Au", "Au", "Au", "Au", "Au", "Au", "Au", "Au", "Cu", "Cu", "Cu", "Cu", "Cu", "Cu", "Cu", "Cu", "Au", "Au", "Au", "Au", "Au", "Au", "Au", "Au"], "cartesian_positions_angstrom": [[-1.525, 0.707, -16.099], [-10.539, 0.709, -16.099], [-4.524, 0.699, -16.096], [-7.54, 0.704, -16.097], [-1.528, 3.566, -16.065], [-10.536, 3.563, -16.066], [-4.521, 3.514, -16.062], [-7.543, 3.508, -16.064], [-0.01, 5.047, -14.414], [-6.03, 2.037, -14.404], [-8.985, 4.998, -14.377], [-3.077, 5.0, -14.372], [-6.035, 4.941, -14.371], [-2.967, 2.086, -14.37], [-0.014, 2.145, -14.372], [-9.097, 2.084, -14.369], [-10.019, 2.787, -12.081], [-2.015, 2.784, -12.085], [-8.038, 4.311, -12.084], [-3.998, 4.306, -12.079], [-6.018, 2.897, -12.068], [-12.039, 4.198, -12.071], [-6.017, 1.438, -10.066], [0.004, 5.655, -10.066], [-1.999, 1.395, -10.052], [-4.012, 5.698, -10.049], [-10.032, 1.395, -10.051], [-8.019, 0.022, -10.05], [-2.002, 2.831, -8.044], [-10.033, 2.828, -8.044], [-4.015, 4.264, -8.043], [-6.021, 2.835, -8.036], [0.005, 4.26, -8.037], [-8.024, 4.265, -8.045], [-2.007, 1.419, -6.02], [-10.033, 1.419, -6.02], [-6.02, 1.419, -6.02], [0.0, 0.0, -6.02], [-8.027, 0.0, -6.02], [-4.013, 0.0, -6.02], [0.0, 4.257, -4.013], [-8.027, 4.257, -4.013], [-4.013, 4.257, -4.013], [-10.033, 2.838, -4.013], [-6.02, 2.838, -4.013], [-2.007, 2.838, -4.013], [-10.033, 1.419, -2.007], [-6.02, 1.419, -2.007], [-2.007, 1.419, -2.007], [-8.027, 0.0, -2.007], [-4.013, 0.0, -2.007], [0.0, 0.0, -2.007], [-8.027, 4.257, 0.0], [-4.013, 4.257, 0.0], [0.0, 4.257, 0.0], [-6.02, 2.838, 0.0], [-2.007, 2.838, 0.0], [-10.033, 2.838, 0.0], [-6.02, 1.419, 2.007], [-2.007, 1.419, 2.007], [-10.033, 1.419, 2.007], [-4.013, 0.0, 2.007], [0.0, 0.0, 2.007], [-8.027, 0.0, 2.007], [-4.013, 4.257, 4.013], [0.0, 4.257, 4.013], [-8.027, 4.257, 4.013], [-2.007, 2.838, 4.013], [-10.033, 2.838, 4.013], [-6.02, 2.838, 4.013], [-2.007, 1.419, 6.02], [-10.033, 1.419, 6.02], [-6.02, 1.419, 6.02], [0.0, 0.0, 6.02], [-8.027, 0.0, 6.02], [-4.013, 0.0, 6.02], [-4.011, 4.262, 8.036], [-8.029, 4.264, 8.037], [-2.009, 2.832, 8.039], [-10.033, 2.834, 8.038], [-0.001, 4.266, 8.047], [-6.021, 2.832, 8.046], [-4.015, 5.671, 10.052], [-8.029, 5.68, 10.051], [-6.02, 1.387, 10.049], [-12.04, 0.031, 10.049], [-2.006, 1.418, 10.059], [-10.037, 1.427, 10.063], [-4.031, 4.225, 12.055], [-8.005, 4.238, 12.053], [-1.985, 2.866, 12.059], [-10.052, 2.88, 12.066], [-6.018, 2.733, 12.108], [0.0, 4.372, 12.117], [-1.398, 5.012, 14.344], [-7.497, 5.08, 14.36], [-10.502, 4.999, 14.35], [-4.484, 2.178, 14.356], [-4.421, 5.087, 14.369], [-7.418, 2.168, 14.358], [-1.484, 2.101, 14.397], [-10.43, 2.091, 14.41], [-2.951, 3.607, 16.048], [-8.95, 3.6, 16.05], [-5.956, 3.637, 16.054], [-11.978, 3.562, 16.058], [-5.954, 0.75, 16.081], [-2.953, 0.743, 16.085], [-8.949, 0.738, 16.088], [-11.978, 0.739, 16.089], [-1.445, 2.173, 17.759], [-10.462, 2.172, 17.756], [-7.454, 2.184, 17.775], [-4.451, 2.186, 17.774], [-1.441, 5.001, 17.779], [-10.466, 5.0, 17.779], [-7.456, 5.012, 17.778], [-4.449, 5.014, 17.774], [-11.973, 0.757, 19.474], [-8.964, 0.758, 19.481], [-5.953, 0.76, 19.485], [-2.944, 0.759, 19.481], [-11.973, 3.586, 19.481], [-8.964, 3.591, 19.487], [-5.953, 3.596, 19.492], [-2.944, 3.592, 19.487], [-1.437, 2.173, 21.191], [-10.469, 2.174, 21.19], [-7.459, 2.176, 21.195], [-4.447, 2.175, 21.197], [-1.436, 5.013, 21.187], [-10.469, 5.014, 21.19], [-7.46, 5.016, 21.194], [-4.447, 5.015, 21.192], [-11.974, 0.755, 22.902], [-8.966, 0.758, 22.904], [-5.953, 0.757, 22.905], [-2.941, 0.755, 22.902], [-11.974, 3.593, 22.896], [-8.965, 3.599, 22.898], [-5.954, 3.599, 22.899], [-2.941, 3.593, 22.896], [-1.436, 2.173, 24.615], [-10.469, 2.181, 24.61], [-7.459, 2.19, 24.605], [-4.448, 2.181, 24.607], [-1.438, 5.0, 24.606], [-10.472, 5.009, 24.611], [-7.458, 5.018, 24.62], [-4.444, 5.009, 24.611]]}, "structure_relaxed_in_r2scan": {"lattice_angstrom": [[0.0, 5.676, 0.0], [-12.04, 0.0, 0.0], [4.629, 0.051, 42.289]], "species": ["Cu", "Cu", "Cu", "Cu", "Cu", "Cu", "Cu", "Cu", "Au", "Au", "Au", "Au", "Au", "Au", "Au", "Au", "Ge", "Ge", "Ge", "Ge", "Ge", "Ge", "Ge", "Ge", "Ge", "Ge", "Ge", "Ge", "Ge", "Ge", "Ge", "Ge", "Ge", "Ge", "Ge", "Ge", "Ge", "Ge", "Ge", "Ge", "Ge", "Ge", "Ge", "Ge", "Ge", "Ge", "Ge", "Ge", "Ge", "Ge", "Ge", "Ge", "Ge", "Ge", "Ge", "Ge", "Ge", "Ge", "Ge", "Ge", "Ge", "Ge", "Ge", "Ge", "Ge", "Ge", "Ge", "Ge", "Ge", "Ge", "Ge", "Ge", "Ge", "Ge", "Ge", "Ge", "Ge", "Ge", "Ge", "Ge", "Ge", "Ge", "Ge", "Ge", "Ge", "Ge", "Ge", "Ge", "Ge", "Ge", "Ge", "Ge", "Ge", "Ge", "Au", "Au", "Au", "Au", "Au", "Au", "Au", "Au", "Cu", "Cu", "Cu", "Cu", "Cu", "Cu", "Cu", "Cu", "Au", "Au", "Au", "Au", "Au", "Au", "Au", "Au", "Cu", "Cu", "Cu", "Cu", "Cu", "Cu", "Cu", "Cu", "Au", "Au", "Au", "Au", "Au", "Au", "Au", "Au", "Cu", "Cu", "Cu", "Cu", "Cu", "Cu", "Cu", "Cu", "Au", "Au", "Au", "Au", "Au", "Au", "Au", "Au"], "cartesian_positions_angstrom": [[-1.559, 0.718, -16.037], [-10.553, 0.713, -16.041], [-4.534, 0.698, -16.037], [-7.576, 0.694, -16.037], [-1.564, 3.568, -16.004], [-10.547, 3.567, -16.004], [-4.529, 3.514, -16.0], [-7.581, 3.513, -16.004], [-0.034, 5.063, -14.367], [-6.054, 2.021, -14.361], [-9.026, 4.995, -14.299], [-3.083, 5.006, -14.305], [-6.057, 4.93, -14.354], [-3.007, 2.09, -14.295], [-0.036, 2.155, -14.356], [-9.104, 2.079, -14.304], [-9.987, 2.796, -12.039], [-2.001, 2.775, -12.048], [-8.021, 4.319, -12.049], [-3.967, 4.298, -12.038], [-5.998, 2.913, -12.061], [-12.018, 4.181, -12.064], [-6.009, 1.448, -10.057], [0.011, 5.645, -10.058], [-1.988, 1.384, -10.033], [-4.007, 5.708, -10.035], [-10.027, 1.386, -10.035], [-8.008, 0.034, -10.033], [-1.998, 2.838, -8.041], [-10.03, 2.835, -8.041], [-4.01, 4.258, -8.04], [-6.014, 2.845, -8.033], [0.008, 4.249, -8.034], [-8.019, 4.257, -8.041], [-2.007, 1.419, -6.02], [-10.033, 1.419, -6.02], [-6.02, 1.419, -6.02], [0.0, 0.0, -6.02], [-8.027, 0.0, -6.02], [-4.013, 0.0, -6.02], [0.0, 4.257, -4.013], [-8.027, 4.257, -4.013], [-4.013, 4.257, -4.013], [-10.033, 2.838, -4.013], [-6.02, 2.838, -4.013], [-2.007, 2.838, -4.013], [-10.033, 1.419, -2.007], [-6.02, 1.419, -2.007], [-2.007, 1.419, -2.007], [-8.027, 0.0, -2.007], [-4.013, 0.0, -2.007], [0.0, 0.0, -2.007], [-8.027, 4.257, 0.0], [-4.013, 4.257, 0.0], [0.0, 4.257, 0.0], [-6.02, 2.838, 0.0], [-2.007, 2.838, 0.0], [-10.033, 2.838, 0.0], [-6.02, 1.419, 2.007], [-2.007, 1.419, 2.007], [-10.033, 1.419, 2.007], [-4.013, 0.0, 2.007], [0.0, 0.0, 2.007], [-8.027, 0.0, 2.007], [-4.013, 4.257, 4.013], [0.0, 4.257, 4.013], [-8.027, 4.257, 4.013], [-2.007, 2.838, 4.013], [-10.033, 2.838, 4.013], [-6.02, 2.838, 4.013], [-2.007, 1.419, 6.02], [-10.033, 1.419, 6.02], [-6.02, 1.419, 6.02], [0.0, 0.0, 6.02], [-8.027, 0.0, 6.02], [-4.013, 0.0, 6.02], [-4.015, 4.256, 8.039], [-8.034, 4.258, 8.041], [-2.014, 2.841, 8.04], [-10.035, 2.842, 8.04], [-0.004, 4.262, 8.053], [-6.024, 2.838, 8.051], [-4.021, 5.67, 10.057], [-8.04, 5.681, 10.054], [-6.029, 1.378, 10.047], [-12.049, 0.05, 10.048], [-2.018, 1.427, 10.057], [-10.043, 1.438, 10.062], [-4.059, 4.216, 12.06], [-8.012, 4.228, 12.051], [-1.991, 2.887, 12.052], [-10.08, 2.9, 12.064], [-6.035, 2.722, 12.097], [-0.016, 4.399, 12.11], [-1.414, 5.001, 14.328], [-7.487, 5.077, 14.338], [-10.488, 4.983, 14.339], [-4.47, 2.181, 14.334], [-4.421, 5.093, 14.352], [-7.434, 2.164, 14.326], [-1.47, 2.089, 14.356], [-10.436, 2.073, 14.375], [-2.945, 3.595, 16.023], [-8.948, 3.589, 16.025], [-5.958, 3.626, 16.024], [-11.98, 3.555, 16.028], [-5.958, 0.76, 16.051], [-2.945, 0.748, 16.065], [-8.948, 0.736, 16.067], [-11.98, 0.728, 16.058], [-1.433, 2.165, 17.748], [-10.466, 2.162, 17.74], [-7.459, 2.182, 17.745], [-4.448, 2.184, 17.736], [-1.447, 4.994, 17.747], [-10.462, 4.992, 17.739], [-7.445, 5.011, 17.761], [-4.452, 5.014, 17.753], [-11.967, 0.739, 19.454], [-8.965, 0.748, 19.461], [-5.948, 0.773, 19.465], [-2.945, 0.762, 19.462], [-11.966, 3.593, 19.456], [-8.965, 3.592, 19.46], [-5.946, 3.58, 19.466], [-2.947, 3.581, 19.461], [-1.432, 2.17, 21.165], [-10.47, 2.171, 21.158], [-7.458, 2.175, 21.16], [-4.44, 2.174, 21.185], [-1.434, 5.008, 21.15], [-10.463, 5.009, 21.175], [-7.455, 5.012, 21.166], [-4.448, 5.012, 21.159], [-11.974, 0.744, 22.866], [-8.954, 0.769, 22.868], [-5.956, 0.761, 22.869], [-2.928, 0.736, 22.866], [-11.974, 3.594, 22.867], [-8.955, 3.585, 22.866], [-5.955, 3.594, 22.869], [-2.928, 3.604, 22.865], [-1.433, 2.165, 24.576], [-10.468, 2.178, 24.566], [-7.449, 2.192, 24.588], [-4.433, 2.177, 24.564], [-1.427, 4.994, 24.591], [-10.456, 5.008, 24.569], [-7.456, 5.021, 24.58], [-4.445, 5.008, 24.568]]}}, {"contact_face": "(100)", "contact_strains_percent": [3.2, -2.6], "area_angstrom2": 91.1, "formula": "Au46Cu36Ge104", "electron_barrier_eV": 0.61, "hole_barrier_eV": 0.05, "interface_energy_J_per_m2": 0.75, "k_mesh": [4, 2, 1], "largest_force_eV_per_angstrom": 0.039, "relaxation_settled": true, "thickest_mixed_layer_angstrom": 0.0, "contact_atoms": 82, "contact_atoms_over_3.6_angstrom_from_the_semiconductors": 59, "structure_from_the_learned_potential": {"lattice_angstrom": [[4.013, 5.676, 0.0], [-12.04, 5.676, 0.0], [0.663, 1.247, 40.057]], "species": ["Au", "Au", "Au", "Au", "Au", "Au", "Au", "Au", "Au", "Cu", "Cu", "Cu", "Cu", "Cu", "Cu", "Cu", "Cu", "Cu", "Au", "Au", "Au", "Au", "Au", "Au", "Au", "Au", "Au", "Au", "Ge", "Ge", "Ge", "Ge", "Ge", "Ge", "Ge", "Ge", "Ge", "Ge", "Ge", "Ge", "Ge", "Ge", "Ge", "Ge", "Ge", "Ge", "Ge", "Ge", "Ge", "Ge", "Ge", "Ge", "Ge", "Ge", "Ge", "Ge", "Ge", "Ge", "Ge", "Ge", "Ge", "Ge", "Ge", "Ge", "Ge", "Ge", "Ge", "Ge", "Ge", "Ge", "Ge", "Ge", "Ge", "Ge", "Ge", "Ge", "Ge", "Ge", "Ge", "Ge", "Ge", "Ge", "Ge", "Ge", "Ge", "Ge", "Ge", "Ge", "Ge", "Ge", "Ge", "Ge", "Ge", "Ge", "Ge", "Ge", "Ge", "Ge", "Ge", "Ge", "Ge", "Ge", "Ge", "Ge", "Ge", "Ge", "Ge", "Ge", "Ge", "Ge", "Ge", "Ge", "Ge", "Ge", "Ge", "Ge", "Ge", "Ge", "Ge", "Ge", "Ge", "Ge", "Ge", "Ge", "Ge", "Ge", "Ge", "Ge", "Ge", "Ge", "Ge", "Ge", "Au", "Au", "Au", "Au", "Au", "Au", "Au", "Au", "Au", "Cu", "Cu", "Cu", "Cu", "Cu", "Cu", "Cu", "Cu", "Cu", "Au", "Au", "Au", "Au", "Au", "Au", "Au", "Au", "Au", "Cu", "Cu", "Cu", "Cu", "Cu", "Cu", "Cu", "Cu", "Cu", "Au", "Au", "Au", "Au", "Au", "Au", "Au", "Au", "Au", "Cu", "Cu", "Cu", "Cu", "Cu", "Cu", "Cu", "Cu", "Cu"], "cartesian_positions_angstrom": [[-5.003, 9.207, -17.314], [-2.379, 2.931, -17.274], [0.368, 4.195, -17.279], [-6.385, 4.798, -17.257], [-3.691, 5.992, -17.256], [-10.35, 6.789, -17.256], [-7.656, 7.966, -17.251], [3.025, 5.514, -17.233], [-0.994, 7.272, -17.224], [-3.057, 8.213, -15.886], [-6.957, 10.229, -15.901], [-1.7, 5.131, -15.843], [-0.306, 1.987, -15.85], [-5.617, 6.985, -15.848], [-8.429, 5.772, -15.856], [-4.479, 3.782, -15.801], [-9.57, 9.012, -15.818], [1.015, 6.392, -15.765], [0.32, 4.168, -14.487], [-2.323, 2.944, -14.483], [-5.011, 9.218, -14.46], [-1.301, 7.298, -14.296], [3.329, 5.476, -14.307], [-6.526, 4.961, -14.307], [-7.525, 7.827, -14.321], [-10.253, 6.959, -14.287], [-3.788, 5.83, -14.27], [1.016, 6.389, -12.982], [-7.899, 4.168, -12.162], [-6.146, 8.605, -12.163], [-1.847, 8.45, -12.14], [-9.992, 8.282, -12.141], [-4.051, 4.491, -12.137], [-8.182, 9.997, -12.145], [-2.098, 2.995, -11.935], [0.106, 4.116, -11.936], [-6.041, 7.138, -10.14], [-8.0, 5.628, -10.135], [-10.028, 6.999, -10.056], [-4.011, 5.77, -10.052], [-1.966, 7.12, -10.057], [3.98, 5.648, -10.057], [-2.011, 1.426, -10.005], [0.012, 5.669, -9.997], [-10.024, 8.466, -8.056], [-6.029, 8.51, -8.068], [-4.02, 4.302, -8.054], [-8.015, 4.258, -8.065], [-6.002, 2.841, -8.038], [-8.041, 9.928, -8.038], [-2.019, 2.862, -8.008], [0.017, 4.23, -8.005], [-6.02, 7.095, -6.02], [-2.007, 7.095, -6.02], [-10.033, 7.095, -6.02], [-2.007, 1.419, -6.02], [-8.027, 5.676, -6.02], [-4.013, 5.676, -6.02], [0.0, 0.0, -6.02], [0.0, 5.676, -6.02], [-8.027, 4.257, -4.013], [-4.013, 4.257, -4.013], [-8.027, 9.932, -4.013], [0.0, 4.257, -4.013], [-6.02, 8.514, -4.013], [-6.02, 2.838, -4.013], [2.007, 2.838, -4.013], [-2.007, 2.838, -4.013], [-6.02, 7.095, -2.007], [-2.007, 7.095, -2.007], [-10.033, 7.095, -2.007], [-2.007, 1.419, -2.007], [-8.027, 5.676, -2.007], [-4.013, 5.676, -2.007], [0.0, 0.0, -2.007], [0.0, 5.676, -2.007], [-8.027, 4.257, 0.0], [-4.013, 4.257, 0.0], [-8.027, 9.932, 0.0], [0.0, 4.257, 0.0], [-6.02, 8.514, 0.0], [-6.02, 2.838, 0.0], [2.007, 2.838, 0.0], [-2.007, 2.838, 0.0], [-6.02, 7.095, 2.007], [-2.007, 7.095, 2.007], [-10.033, 7.095, 2.007], [-2.007, 1.419, 2.007], [-8.027, 5.676, 2.007], [-4.013, 5.676, 2.007], [0.0, 0.0, 2.007], [0.0, 5.676, 2.007], [-8.027, 4.257, 4.013], [-4.013, 4.257, 4.013], [-8.027, 9.932, 4.013], [0.0, 4.257, 4.013], [-6.02, 8.514, 4.013], [-6.02, 2.838, 4.013], [2.007, 2.838, 4.013], [-2.007, 2.838, 4.013], [-6.02, 7.095, 6.02], [-2.007, 7.095, 6.02], [-10.033, 7.095, 6.02], [-2.007, 1.419, 6.02], [-8.027, 5.676, 6.02], [-4.013, 5.676, 6.02], [0.0, 0.0, 6.02], [0.0, 5.676, 6.02], [-8.028, 4.241, 8.01], [2.006, 2.852, 8.011], [-8.025, 9.937, 8.015], [-6.024, 8.508, 8.017], [-0.017, 4.252, 8.033], [-6.009, 2.836, 8.037], [-4.005, 4.278, 8.091], [-2.024, 2.812, 8.094], [0.016, 0.049, 9.986], [-8.05, 5.653, 10.003], [-6.04, 7.04, 9.985], [-10.012, 7.111, 10.003], [-0.03, 5.638, 10.059], [-1.977, 7.118, 10.062], [-3.985, 5.681, 10.156], [-2.041, 1.406, 10.159], [-8.062, 4.207, 11.985], [-9.999, 8.558, 11.984], [-8.044, 10.051, 12.03], [-6.001, 8.389, 12.031], [-0.036, 4.18, 12.049], [-5.994, 2.898, 12.052], [-4.3, 4.877, 12.548], [-1.729, 2.199, 12.557], [-1.951, 4.581, 13.799], [-4.086, 2.501, 13.814], [-0.309, 0.556, 13.903], [-5.703, 6.528, 13.905], [0.886, 5.342, 14.13], [-2.893, 7.411, 14.136], [-8.264, 5.066, 14.266], [-9.788, 7.696, 14.261], [-7.017, 9.223, 14.28], [-2.182, 1.896, 15.432], [-3.842, 5.169, 15.437], [-6.267, 3.923, 15.514], [0.248, 3.154, 15.505], [-1.006, 6.363, 15.586], [2.944, 4.366, 15.647], [-4.943, 8.396, 15.653], [-10.398, 5.656, 15.724], [-7.652, 7.116, 15.724], [-4.289, 2.889, 16.856], [-1.738, 4.165, 16.858], [-0.359, 0.99, 16.993], [-5.659, 6.092, 16.994], [0.992, 5.418, 16.996], [-2.995, 7.321, 16.997], [-8.29, 4.855, 17.083], [-9.763, 7.916, 17.079], [-7.013, 9.225, 17.129], [-7.696, 7.036, 18.535], [3.0, 4.5, 18.481], [-3.69, 5.075, 18.398], [-4.99, 8.261, 18.486], [-10.36, 5.756, 18.537], [0.246, 3.254, 18.404], [-1.003, 6.358, 18.406], [-6.273, 3.816, 18.407], [-2.343, 1.98, 18.399], [-8.314, 4.765, 19.914], [-9.739, 8.023, 19.924], [-4.331, 2.864, 19.872], [-5.679, 6.025, 19.896], [-7.006, 9.234, 19.95], [-0.35, 1.06, 19.902], [-1.708, 4.184, 19.873], [-2.994, 7.275, 19.889], [0.997, 5.442, 19.888], [-7.713, 7.017, 21.331], [3.048, 4.552, 21.358], [-3.727, 5.062, 21.348], [-5.005, 8.22, 21.34], [-10.36, 5.796, 21.347], [0.296, 3.268, 21.343], [-0.997, 6.359, 21.341], [-6.32, 3.787, 21.349], [-2.341, 1.972, 21.351]]}, "structure_relaxed_in_r2scan": {"lattice_angstrom": [[4.013, 5.676, 0.0], [-12.04, 5.676, 0.0], [0.667, 1.232, 39.937]], "species": ["Au", "Au", "Au", "Au", "Au", "Au", "Au", "Au", "Au", "Cu", "Cu", "Cu", "Cu", "Cu", "Cu", "Cu", "Cu", "Cu", "Au", "Au", "Au", "Au", "Au", "Au", "Au", "Au", "Au", "Au", "Ge", "Ge", "Ge", "Ge", "Ge", "Ge", "Ge", "Ge", "Ge", "Ge", "Ge", "Ge", "Ge", "Ge", "Ge", "Ge", "Ge", "Ge", "Ge", "Ge", "Ge", "Ge", "Ge", "Ge", "Ge", "Ge", "Ge", "Ge", "Ge", "Ge", "Ge", "Ge", "Ge", "Ge", "Ge", "Ge", "Ge", "Ge", "Ge", "Ge", "Ge", "Ge", "Ge", "Ge", "Ge", "Ge", "Ge", "Ge", "Ge", "Ge", "Ge", "Ge", "Ge", "Ge", "Ge", "Ge", "Ge", "Ge", "Ge", "Ge", "Ge", "Ge", "Ge", "Ge", "Ge", "Ge", "Ge", "Ge", "Ge", "Ge", "Ge", "Ge", "Ge", "Ge", "Ge", "Ge", "Ge", "Ge", "Ge", "Ge", "Ge", "Ge", "Ge", "Ge", "Ge", "Ge", "Ge", "Ge", "Ge", "Ge", "Ge", "Ge", "Ge", "Ge", "Ge", "Ge", "Ge", "Ge", "Ge", "Ge", "Ge", "Ge", "Ge", "Ge", "Au", "Au", "Au", "Au", "Au", "Au", "Au", "Au", "Au", "Cu", "Cu", "Cu", "Cu", "Cu", "Cu", "Cu", "Cu", "Cu", "Au", "Au", "Au", "Au", "Au", "Au", "Au", "Au", "Au", "Cu", "Cu", "Cu", "Cu", "Cu", "Cu", "Cu", "Cu", "Cu", "Au", "Au", "Au", "Au", "Au", "Au", "Au", "Au", "Au", "Cu", "Cu", "Cu", "Cu", "Cu", "Cu", "Cu", "Cu", "Cu"], "cartesian_positions_angstrom": [[-5.008, 9.215, -17.267], [-2.414, 2.934, -17.228], [0.393, 4.188, -17.23], [-6.405, 4.83, -17.209], [-3.699, 5.978, -17.205], [-10.354, 6.824, -17.204], [-7.649, 7.954, -17.198], [3.03, 5.522, -17.192], [-1.002, 7.262, -17.181], [-3.057, 8.214, -15.855], [-6.956, 10.239, -15.873], [-1.687, 5.105, -15.836], [-0.334, 2.012, -15.834], [-5.591, 7.003, -15.806], [-8.47, 5.769, -15.815], [-4.53, 3.762, -15.762], [-9.53, 9.033, -15.76], [1.02, 6.391, -15.74], [0.324, 4.166, -14.461], [-2.353, 2.96, -14.455], [-5.017, 9.222, -14.437], [-1.315, 7.244, -14.27], [3.337, 5.526, -14.292], [-6.555, 4.979, -14.285], [-7.501, 7.803, -14.285], [-10.25, 7.008, -14.264], [-3.795, 5.774, -14.262], [1.018, 6.39, -12.949], [-7.888, 4.15, -12.15], [-6.15, 8.628, -12.144], [-1.849, 8.421, -12.127], [-9.985, 8.306, -12.115], [-4.06, 4.462, -12.121], [-8.185, 10.027, -12.144], [-2.091, 2.983, -11.915], [0.102, 4.127, -11.917], [-6.048, 7.141, -10.128], [-7.996, 5.624, -10.126], [-10.03, 6.99, -10.049], [-4.015, 5.771, -10.048], [-1.958, 7.1, -10.035], [3.97, 5.657, -10.038], [-2.017, 1.431, -9.968], [0.02, 5.66, -9.961], [-10.02, 8.462, -8.056], [-6.031, 8.514, -8.065], [-4.025, 4.304, -8.055], [-8.014, 4.254, -8.065], [-6.006, 2.842, -8.034], [-8.04, 9.925, -8.033], [-2.027, 2.874, -7.996], [0.024, 4.217, -7.993], [-6.02, 7.095, -6.02], [-2.007, 7.095, -6.02], [-10.033, 7.095, -6.02], [-2.007, 1.419, -6.02], [-8.027, 5.676, -6.02], [-4.013, 5.676, -6.02], [0.0, 0.0, -6.02], [0.0, 5.676, -6.02], [-8.027, 4.257, -4.013], [-4.013, 4.257, -4.013], [-8.027, 9.932, -4.013], [0.0, 4.257, -4.013], [-6.02, 8.514, -4.013], [-6.02, 2.838, -4.013], [2.007, 2.838, -4.013], [-2.007, 2.838, -4.013], [-6.02, 7.095, -2.007], [-2.007, 7.095, -2.007], [-10.033, 7.095, -2.007], [-2.007, 1.419, -2.007], [-8.027, 5.676, -2.007], [-4.013, 5.676, -2.007], [0.0, 0.0, -2.007], [0.0, 5.676, -2.007], [-8.027, 4.257, 0.0], [-4.013, 4.257, 0.0], [-8.027, 9.932, 0.0], [0.0, 4.257, 0.0], [-6.02, 8.514, 0.0], [-6.02, 2.838, 0.0], [2.007, 2.838, 0.0], [-2.007, 2.838, 0.0], [-6.02, 7.095, 2.007], [-2.007, 7.095, 2.007], [-10.033, 7.095, 2.007], [-2.007, 1.419, 2.007], [-8.027, 5.676, 2.007], [-4.013, 5.676, 2.007], [0.0, 0.0, 2.007], [0.0, 5.676, 2.007], [-8.027, 4.257, 4.013], [-4.013, 4.257, 4.013], [-8.027, 9.932, 4.013], [0.0, 4.257, 4.013], [-6.02, 8.514, 4.013], [-6.02, 2.838, 4.013], [2.007, 2.838, 4.013], [-2.007, 2.838, 4.013], [-6.02, 7.095, 6.02], [-2.007, 7.095, 6.02], [-10.033, 7.095, 6.02], [-2.007, 1.419, 6.02], [-8.027, 5.676, 6.02], [-4.013, 5.676, 6.02], [0.0, 0.0, 6.02], [0.0, 5.676, 6.02], [-8.024, 4.236, 8.01], [2.002, 2.86, 8.011], [-8.023, 9.939, 8.02], [-6.026, 8.508, 8.021], [-0.016, 4.257, 8.037], [-6.008, 2.835, 8.039], [-4.003, 4.273, 8.088], [-2.023, 2.821, 8.087], [0.013, 0.061, 9.982], [-8.051, 5.66, 9.987], [-6.038, 7.034, 9.981], [-10.014, 7.112, 9.988], [-0.028, 5.651, 10.066], [-1.988, 7.117, 10.067], [-3.986, 5.676, 10.151], [-2.042, 1.416, 10.148], [-8.081, 4.243, 11.979], [-9.98, 8.532, 11.984], [-8.028, 10.027, 12.003], [-6.01, 8.418, 12.005], [-0.001, 4.183, 12.067], [-6.034, 2.901, 12.073], [-4.355, 4.877, 12.564], [-1.674, 2.2, 12.561], [-1.964, 4.579, 13.768], [-4.066, 2.485, 13.767], [-0.283, 0.529, 13.886], [-5.724, 6.569, 13.888], [0.882, 5.356, 14.139], [-2.883, 7.394, 14.143], [-8.286, 5.087, 14.255], [-9.769, 7.705, 14.264], [-7.014, 9.224, 14.287], [-2.147, 1.923, 15.384], [-3.888, 5.142, 15.384], [-6.266, 3.919, 15.497], [0.231, 3.157, 15.487], [-1.0, 6.362, 15.57], [2.942, 4.369, 15.631], [-4.922, 8.402, 15.632], [-10.405, 5.68, 15.728], [-7.654, 7.108, 15.732], [-4.285, 2.864, 16.836], [-1.759, 4.192, 16.838], [-0.372, 1.007, 16.981], [-5.652, 6.088, 16.975], [1.003, 5.427, 16.982], [-3.001, 7.298, 16.981], [-8.285, 4.856, 17.051], [-9.771, 7.936, 17.064], [-7.003, 9.226, 17.103], [-7.704, 7.036, 18.492], [3.006, 4.497, 18.444], [-3.708, 5.051, 18.386], [-4.97, 8.266, 18.444], [-10.357, 5.759, 18.49], [0.239, 3.257, 18.372], [-1.002, 6.353, 18.36], [-6.279, 3.812, 18.369], [-2.343, 1.993, 18.388], [-8.312, 4.769, 19.862], [-9.738, 8.019, 19.886], [-4.347, 2.849, 19.838], [-5.694, 6.039, 19.848], [-6.991, 9.229, 19.896], [-0.337, 1.051, 19.86], [-1.716, 4.189, 19.839], [-2.987, 7.256, 19.852], [0.992, 5.431, 19.847], [-7.724, 7.022, 21.275], [3.066, 4.545, 21.294], [-3.76, 5.047, 21.292], [-4.991, 8.22, 21.283], [-10.355, 5.779, 21.297], [0.285, 3.262, 21.29], [-0.988, 6.339, 21.298], [-6.324, 3.793, 21.303], [-2.335, 1.96, 21.288]]}}], "notes_on_the_results": {"notes": ["the chemical potentials given are in the middle of the range that the two crystals allow; the search could add or remove atoms at those, as if from a reservoir, and the interface energy includes what that gained; had the two crystals been their only source, with pure elements left over, the same cells would give about 0.8 J/m², or less if those elements reacted in turn"]}, "run_times": ["structure search with the learned potential PET-MAD, 3 runs (150 to 256 atoms): 642 to 1,041 s each on 16 vCPUs (AMD EPYC).", "r²SCAN relaxation in our DFT code, 2 runs (186 to 256 atoms): 309 to 465 s each on 60 vCPUs (AMD EPYC).", "r²SCAN single point in our DFT code (256 atoms): 5,061 s on 60 vCPUs (AMD EPYC).", "r²SCAN relaxation in our DFT code (150 atoms): 309 s on 16 vCPUs (Intel Xeon).", "r²SCAN single point in our DFT code, 2 runs (150 to 186 atoms): 181 to 237 s each on 60 vCPUs (AMD EPYC)."]}